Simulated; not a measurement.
{"formula": "BiO(NO3)", "space_group": "Pcca", "property": "point defect", "of": {"defect": "interstitial H"}, "method": {"name": "r²SCAN+rVV10 supercell at one k-point, searched from several starting structures in PBEsol, corrected for its size, and set against HSE06's band edges", "program": "VASP 6.6.1, with our DFT code for the band edges and the permittivity, and pydefect 0.10.1 for the correction"}, "notes": ["Charges from +1 to −1 were calculated, in a supercell of 96 atoms whose images lie 11.3 Å apart. There, at one mean-value k-point, away from Γ, VASP relaxed eleven defect structures with PBEsol, and then, with r²SCAN+rVV10, the best at each charge that the defect held. A relaxation stops, often at its first step in the second functional, once it is predicted to gain under 4 meV more in the first or 8 meV in the second, and that gain is counted. One that runs out of steps may have up to 50 meV left. The size correction (after Kumagai and Oba) uses a static permittivity of 11 to 44 by axis.", "Only its likeliest places were calculated, so a lower one may have been missed. Only the nearest neighbours are listed, so longer bonds may be left out.", "The remaining notes are on the crystal's structure and ground state.", "Without spin–orbit coupling, a wide gap in r²SCAN+rVV10 of an oxide of Bi is typically within about 10% of the measured edge of absorption.", "With spin–orbit coupling a gap in r²SCAN+rVV10 is usually too narrow, so it needn't be nearer the real one than the gap without."], "caution": "Some of these results are doubtful; see the notes after them.", "structure": {"cell": {"a": 5.63, "b": 9.223, "c": 5.646}, "sites": [["Bi", "4c", 0, 0.1321, 0.25], ["N", "4c", 0, 0.6366, 0.25], ["O", "4c", 0, 0.5067, 0.25], ["O", "4d", 0.25, 0, 0.0141], ["O", "8f", 0.1351, 0.2896, 0.8878]], "relaxed_in": "r²SCAN+rVV10", "starting_structure": "a guess, made by putting other elements into another crystal's structure, and relaxing or resizing it with learned potentials"}, "values": {"stable_charges": null, "transition_levels": null, "formation_energy_with_fermi_level_at_valence_band_top_eV": null, "formation_energy_with_fermi_level_in_mid_gap_eV": null}, "ground_state": {"method": "r²SCAN+rVV10", "program": "our DFT code", "energy_above_hull_meV_per_atom": 0, "magnetic_order": "none"}, "notes_on_the_results": {"notes": ["The band edges are HSE06's, by our DFT code, 4.1 eV apart. Aligned by the mean electrostatic potential, HSE06's valence-band top lies 0.66 eV below r²SCAN+rVV10's, and its conduction-band bottom 0.40 eV above r²SCAN+rVV10's, whose gap is 3.03 eV with the supercell's settings. These values leave out spin–orbit coupling, which narrows the ground state's gap by 0.60 eV. Unless it is said below, a deep level stays put while those edges move, so its depth changes by that edge's shift.", "The defect's levels aren't settled, since at a charge of 0 a run didn't finish or didn't settle.", "The study goes on without counting those runs of the defect, so none of the numbers below is settled. As the Fermi level rises through the gap, the defect's charge goes from +1 to −1. (+1/−1) lies 2.49 eV above the valence-band top and 1.60 eV below the conduction-band bottom. It takes more than one electron at once (negative U), and there the charge 0 lies 0.24 eV higher. A missing state could only deepen the donor and acceptor levels.", "At a charge of +1, it has 2 O at 1.12 to 1.32 Å. At a charge of −1, it has 1 N at 1.05 Å, and one N atom has moved 0.8 Å off its site.", "Formation energy, not settled: 1.49 eV with the Fermi level in mid-gap (−0.56 eV at the valence-band top and 0.33 eV at the conduction-band bottom), with a chemical potential, counted from the element at 0 K, of −1.92 eV for H, in equilibrium with N₂ gas at 1000 K and 1 bar, solid Bi₅O₇(NO₃) from the Materials Project and solid Bi₂O₂(NO₃)(OH) from our own calculations. By these energies the crystal can't form from N₂ and O₂ at 1000 K and 1 bar (−1.03 eV for N and −1.10 eV for O), so the growth that needs the least of those gases is taken, whether or not it is the best. Steam and other gaseous compounds are counted only as solids at 0 K, so in a crystal that hydrogen reduces easily the true energy is higher. Where the energy is below zero, the defect would form until it had moved the Fermi level. From H₂ gas at 1000 K and 1 bar, whatever else that would form, H⁺ costs −1.77 eV with the Fermi level at the valence-band top.", "At a charge of −1 the defect can capture a hole from the valence-band top, which frees 2.26 eV. Its luminescence isn't settled, since with the atoms held the charge of 0 didn't stay on the defect, so these numbers are only for information. The atoms then move, by 8.9 amu^½ Å in mass-weighted distance, and give 1.83 eV to phonons, so the emission peaks at 0.43 eV. Of that relaxation, 0.25 eV is the correction for the cell's size, mostly for the ions' polarisation beyond it. The motion and its forces are only those within the cell. By the forces that set off that motion, the phonons' mean energy is 19 meV, and so the Huang–Rhys factor is 94. That makes the band 0.44 eV wide at half its height in the cold, and 0.74 eV at 300 K. The two states' parabolas cross 0.03 eV up, which is the classical barrier to capture without light. Any error in HSE06's gap passes into these energies. This capture is at the level (0/−1), 2.26 eV above the valence-band top and 1.84 eV below the conduction-band bottom. That isn't among the levels above, since the state at a charge of 0 misses being stable by 0.24 eV where it comes nearest. In that state, with one unpaired electron and 47% of the atoms' spin on one N, it has 1 O at 1.00 Å.", "At a charge of 0 at least one starting structure didn't settle, or rearranged the whole cell, and is left out."], "on_the_method": {"known_error": "This sort of defect wasn't checked systematically, but donors' levels deeper than 0.1 eV were 0.4 eV from measured ones on average, and anion vacancies' 0.6 eV; formation energies were 0.5 eV off for Schottky and Frenkel pairs, nearly all in halides, and a like calculation of neutral oxygen vacancies was 0.8 eV off."}}, "run_times": {"this_property": ["Our DFT code, r²SCAN single point (24 atoms, 36 k-points): 14 s on 4 vCPUs (AMD EPYC).", "Our DFT code, r²SCAN single point (24 atoms, 150 k-points): 9 s on 16 vCPUs (AMD EPYC).", "Our DFT code, r²SCAN single point with band energies, 3 runs (24 atoms, 36 k-points): from 8 s (bands at 50 k-points) to 10 s (bands at 44 k-points) on 16 vCPUs (AMD EPYC), summing to 28 s.", "Our DFT code, HSE06 single point with band energies, 2 runs (24 atoms, 18 k-points): 50 s (bands at 1 k-point) and 61 s (bands at 3 k-points) on 16 vCPUs (Intel Xeon).", "Our DFT code, r²SCAN single point with band energies (24 atoms, 64 k-points, bands at 4 k-points): 25 s on 4 vCPUs (Intel Xeon).", "Our DFT code, r²SCAN DFPT Γ-point phonons, permittivity and Born charges with their ground state (24 atoms, 36 k-points, further k-points of its own for the field's response): 1.8 min on 16 vCPUs (Intel Xeon).", "Our DFT code, r²SCAN DFPT Γ-point phonons with their ground state (24 atoms, 120 k-points): 2.4 min on 16 vCPUs (Intel Xeon).", "pydefect, finite-size charge corrections, 18 runs: 1 to 4 s each on 4 vCPUs (AMD EPYC), summing to 42 s.", "Its runs, timed or not, include those on the perfect crystal, and any on an element, but not those behind its hull of competing phases."]}}